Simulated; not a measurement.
{"formula": "Ge3Ir2Te3", "space_group": "R-3", "property": "orbital make-up of the electronic states", "method": {"name": "r²SCAN, with Löwdin's projections of the states", "program": "our DFT code", "known_error": "In our tests on 61 crystals, our DFT code and VASP agreed within 0.05 eV on a centre and 1 point on a share nine times in ten, but another choice of orbitals often changes a share by 10 to 60% of itself, and typically moves a centre by 0.1 eV, or by 0.3 for an early metal's d and 0.7 for a metal's p."}, "notes": ["Our DFT code projects the states on free atoms' orbitals, made orthogonal by Löwdin's method, and our own script averages over energy, so counts and shares are approximate.", "A shell's centre is the mean energy of the middle 80% of its filled states, over all its element's atoms, and its marks are the means around their 10% and 90% points. Its count includes its share of the bonds, so a formally empty shell has one too.", "Energies are from the valence-band top, and states are counted down to −12 eV, or −17 for Ge 4s, Ge 4p, Te 5s and Te 5p. A shell may have gaps between its marks, so its centre is a mean and needn't be a level. Weight in a distant band can pull a mark far out, and the centre too.", "The shares of the highest filled and the lowest empty state are means over any states that are degenerate with them. Those within 0.3 eV can differ, since a flatter band nearby can outweigh that state.", "The rest of the states lies in shells that aren't named, such as most elements' outer s, or in no orbital, as between the atoms. Most metals' empty p shells aren't projected on, so their neighbours' counts and shares take in part of that weight.", "These states are calculated without spin–orbit coupling, which would split Ir 5d and Te 5p."], "caution": "The crystal's structure or ground state is in some doubt; see the notes after the results.", "structure": {"cell": {"a": 12.724, "c": 15.642}, "sites": [["Ge", "18f", 0.0012, 0.1643, 0.3399], ["Ge", "18f", 0.0555, 0.7858, 0.9452], ["Ir", "6c", 0, 0, 0.2576], ["Ir", "18f", 0.0015, 0.4972, 0.7454], ["Te", "18f", 0.0225, 0.1847, 0.8341], ["Te", "18f", 0.0515, 0.5972, 0.0982]], "relaxed_in": "r²SCAN", "starting_structure": "a calculated one from the Alexandria database"}, "values": {"filled_shells": {"Ge 4s": {"electrons_per_atom": 1.6, "centre_eV": -8.49, "lower_mark_eV": -11.0, "upper_mark_eV": -3.8}, "Ge 4p": {"electrons_per_atom": 2.5, "centre_eV": -3.52, "lower_mark_eV": null, "upper_mark_eV": -1.2}, "Ir 5d": {"electrons_per_atom": 8.0, "centre_eV": -3.2, "lower_mark_eV": -5.6, "upper_mark_eV": -1.5}, "Te 5s": {"electrons_per_atom": 1.8, "centre_eV": -11.88, "lower_mark_eV": -13.3, "upper_mark_eV": -6.7}, "Te 5p": {"electrons_per_atom": 4.1, "centre_eV": -3.58, "lower_mark_eV": -7.0, "upper_mark_eV": -1.1}}, "shares_within_0.3_eV_of_the_valence_band_top_percent": {"Te 5p": 49, "Ge 4p": 32, "Ir 5d": 10, "Ge 4s": 2, "Te 5s": 1, "the rest": 6}, "shares_within_0.3_eV_of_the_conduction_band_bottom_percent": {"Ir 5d": 33, "Te 5p": 20, "Ge 4p": 19, "Ge 4s": 14, "Te 5s": 6, "the rest": 7}, "shares_of_the_highest_filled_state_percent": {"Te 5p": 55, "Ge 4p": 31, "Ir 5d": 8, "the rest": 6}, "shares_of_the_lowest_empty_state_percent": {"Ir 5d": 44, "Ge 4s": 20, "Te 5s": 15, "Ge 4p": 12, "Te 5p": 2, "the rest": 7}}, "ground_state": {"method": "r²SCAN", "program": "our DFT code", "energy_above_hull_meV_per_atom": 0, "magnetic_order": "none"}, "notes_on_the_results": {"notes": ["Part of Ge 4p lies far down, among the s bands, which pull its lower mark down to −8.5 eV, so that isn't given as a value.", "The remaining notes are on the crystal's structure and ground state.", "Without spin–orbit coupling, a narrow gap in r²SCAN of a compound of Sb, Te, Hg or Tl can be too wide as well as too narrow."]}, "run_times": {"this_property": ["Our DFT code, r²SCAN single point with density of states (32 atoms, 4×4×4 k-mesh, 6×6×6 k-mesh for the density of states): 3.1 min on 16 vCPUs (Intel Xeon)."]}}